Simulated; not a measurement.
{"property": "core-level binding energies and their shifts (XPS)", "surface": "bare RuAl(110)", "species": "NF3 (nitrogen trifluoride), adsorbed whole. Its N is bonded to 1 Ru of the surface.", "structure_from": "r²SCAN+rVV10 in our DFT code relaxed it, after a search with a learned potential. It's the lowest structure found in which the adsorbate stays whole, but the search also met a lower product of a reaction. In that functional it lies at -0.71 eV from the clean slab and the free adsorbate.", "series": ["Core levels after adsorption of fluorinating gases on bare RuAl(110), changing the gas", "Core levels after adsorption of the compounds MF3 on bare RuAl(110), changing the central atom M", "Core levels after adsorption of NF3 on bare silicides and aluminides, changing the compound"], "slab": "The slab was cut from the bulk crystal, with 4 atomic layers. The lowest 2 are held at the bulk's places. Here its cell has 32 Ru, 32 Al, N and 3 F in all, on 1.00 nm², which makes 1.00 of the added species per nm².", "definition": "A binding energy is the energy that takes one electron out of that atom's core shell, with the other electrons relaxed and the nuclei held, as in the main line of an X-ray photoelectron spectrum (XPS). It counts from the Fermi level. For a shift from a gas, the clean face's work function is added. A shift is this line less the other, so that a positive one is a higher binding energy. Its initial-state part is the change in the depth of the shell's Kohn–Sham level without a hole, and its final-state part is the rest, which is negative where the hole is better screened. Satellites, multiplets and vibrations are left out.", "method": "Plane-wave PAW DFT in VASP 6.6.1, in r²SCAN, RPBE and PBEsol, all on that one structure, with a cutoff of 450 eV, real-space projectors, Gaussian smearing of 0.15 eV, a Γ-centred 3×3 mesh, and the Coulomb kernel cut off across the vacuum. The PAW files are Ru, Al_GW, N_GW and F. Each energy is the difference of two self-consistent total energies, with and without the hole (ΔSCF). The hole is spherical and has no spin, and the rest of the core is frozen. The runs have no spin. The electron goes to the Fermi level. Our own classical correction, for a charge and its mirror image with the calculated dipole, takes out the repulsion of the hole's periodic images. Charges are Bader's, from critic2, and count the hole's own. They're only a rough guide to a shift, since a hole makes its atom's basin swell, and the border between two atoms of one element moves easily. So a species' gain of Bader electrons overstates what the hole draws from the slab, most of all where its atom is bonded to the surface. A bond here is a distance within about 0.4 Å of the sum of two covalent radii.", "scale": "The calculation gives only differences, so each functional is made to match one measured line of each element, which no shift depends on: N 1s at 405.52 eV in NH3 gas (as given by Jana and Herbert, 2023); F 1s at 694.31 eV in HF gas (as given by Beach, 1985); Ru 3d5/2 at 280 eV from the Fermi level in ruthenium (as given by the X-Ray Data Booklet); Al 2p3/2 at 72.7 eV from the Fermi level in aluminium (as given by Preobrajenski et al., 2021).", "known_errors": "Our lab check was on faces of metals, clean and with atoms or small molecules. r²SCAN missed 19 measured shifts of the substrate's own top atoms by 0.07 eV on average, or 20% of their mean size (RPBE by 0.06 eV and PBEsol by 0.06 eV), and by 0.1 at most, and had the right sign in 15 of the 15 of 0.2 eV or more. It missed 34 binding energies by 0.20 eV on average, or 0.05% (RPBE by 0.26 eV and PBEsol by 0.27 eV), and by 0.7 at most. In a change of those from one species or surface to another it missed by 0.29 eV, or 23% of the changes' mean size. That met our own marks. It had no case like this one, with such a species on this sort of substrate, so these values' errors may be larger. The scale of Ru and Al is set in a metallic crystal, and carries over to other materials less well. On such scales r²SCAN's binding energies of gases were off from measurements by -0.1 to +0.1 eV for Sn, -1.2 to -0.3 eV for Ti, -1.1 to -0.3 eV for Cr, +0.3 to +0.4 eV for Fe and +0.2 to +0.9 eV for Co (at most 0.3%), and no other element was tested. A distance between such a line and another element's has that error too, and shifts between like compounds should be surer. On the molecules by which we chose the PAW files, r²SCAN's shifts differed on average from those of all-electron PySCF, whose whole core relaxes, by 0.04 eV for N (1%; 8 molecules; 0.02 eV in the final-state part alone), 0.03 eV for F (3%; 8 molecules; 0.01 eV in the final-state part alone), 0.34 eV for Ru (5%; 3 molecules; 0.07 eV in the final-state part alone) and 0.15 eV for Al (6%; 6 molecules; 0.09 eV in the final-state part alone). In tests on Al, Cu or Ru, a line moved by 0.02 eV on average and 0.07 at most with the holes twice as far apart, at the same coverage (6 holes, in PBEsol); by 0.01 eV on average and 0.02 at most with a finer k-mesh (6 holes, in PBEsol); by 0.04 eV on average and 0.14 at most with a cutoff of 600 eV and exact projectors (6 holes, in r²SCAN). At the top of a tall species the holes' distance moved one by 0.11 eV. No thicker slab of a metal was tested. No shift of a surface species from a free molecule was checked against measurements, and such a one also has the error of the face's vacuum level. The lines are for this coverage, and include the field of the species in the other cells. In three PBEsol tests outside metals, a quarter of the coverage moved a line by 0.14 to 0.37 eV, or 14 to 27% of the species' change to the vacuum level. A line also depends on its structure: bonds 0.02 Å shorter moved one molecule's Hf 4f by 0.22 eV.", "substrate": {"about": "Its own lines are of a hole in a supercell of 128 atoms of the bulk crystal, at the slab's calculated lattice. The scales' crystals have lattices of their own, so even a pure metal's line can differ a little from the one that sets its scale.", "binding_energy_eV": {"Ru 3d5/2": {"r²SCAN": 278.67, "RPBE": 278.71, "PBEsol": 278.68}, "Al 2p3/2": {"r²SCAN": 71.62, "RPBE": 71.71, "PBEsol": 71.67}}, "clean_face's_work_function_eV": {"r²SCAN": 4.75, "RPBE": 4.58, "PBEsol": 4.8}, "work_function_with_the_species_in_r²SCAN_eV": 4.96}, "lines": [{"line": "N 1s", "atom": "N1", "which_is": "N in NF3, bonded to 3 F, and to Ru of the surface", "atoms_like_it_with_itself": 1, "bond_lengths_ang": {"F": [1.42, 1.42, 1.45], "surface Ru": [2.01]}, "height_over_the_clean_face's_outermost_heavy_atom_ang": 2.2, "binding_energy_eV": {"r²SCAN": 404.08, "RPBE": 403.82, "PBEsol": 404.0}, "shifts": [{"from": "free NF3's N bonded to 3 F", "eV": {"r²SCAN": -5.39, "RPBE": -5.48, "PBEsol": -5.34}, "initial-state_part_in_r²SCAN_eV": 0.39, "final-state_part_in_r²SCAN_eV": -5.78}], "in_r²SCAN": {"bader_charge_without_and_with_the_hole_e": [0.64, 0.23], "species'_gain_of_bader_electrons_with_the_hole": 1.08, "correction_for_the_hole's_images_already_included_eV": 0.0}}, {"line": "F 1s", "atom": "F2", "which_is": "F in NF3, bonded to N", "atoms_like_it_with_itself": 3, "bond_lengths_ang": {"N": [1.42]}, "height_over_the_clean_face's_outermost_heavy_atom_ang": 2.9, "binding_energy_eV": {"r²SCAN": 685.18, "RPBE": 685.12, "PBEsol": 685.2}, "shifts": [{"from": "free NF3's F bonded to N", "eV": {"r²SCAN": -4.87, "RPBE": -4.9, "PBEsol": -4.78}, "initial-state_part_in_r²SCAN_eV": -0.4, "final-state_part_in_r²SCAN_eV": -4.47}], "in_r²SCAN": {"bader_charge_without_and_with_the_hole_e": [-0.31, 0.11], "species'_gain_of_bader_electrons_with_the_hole": 0.79, "range_of_the_like_atoms'_initial-state_shifts_from_this_one_eV": [-0.3, 0.01], "correction_for_the_hole's_images_already_included_eV": -0.02}}, {"line": "Ru 3d5/2", "atom": "Ru3", "which_is": "surface Ru bonded to 6 Al and 4 Ru, and to N of the species", "atoms_like_it_with_itself": 1, "bond_lengths_ang": {"Al": [2.58, 2.58, 2.59, 2.59, 2.69, 2.7], "Ru": [2.99, 3.02, 3.09, 3.09], "species N": [2.01]}, "height_over_the_clean_face's_outermost_heavy_atom_ang": 0.2, "binding_energy_eV": {"r²SCAN": 279.02, "RPBE": 279.03, "PBEsol": 279.02}, "shifts": [{"from": "the substrate's own line", "eV": {"r²SCAN": 0.35, "RPBE": 0.33, "PBEsol": 0.34}, "initial-state_part_in_r²SCAN_eV": 0.38, "final-state_part_in_r²SCAN_eV": -0.03}], "in_r²SCAN": {"bader_charge_without_and_with_the_hole_e": [-1.46, -1.35], "correction_for_the_hole's_images_already_included_eV": 0.0}}], "agreement_of_the_functionals": {"shifts_whose_sign_they_agree_on": 3, "shifts_whose_sign_they_disagree_on": 0, "their_mean_span": "0.10 eV, or 3% of the shifts' mean size"}, "clean_face's_top_atoms'_binding_energies_in_r²SCAN_eV": ["Ru bonded to 6 Al and 4 Ru, 0.0 Å deep: 278.53", "Ru bonded to 8 Al and 6 Ru, 2.1 Å deep: 278.81"], "structure": {"about": "In Å, with z along the outward normal. The atoms with lines are numbered, and the rest of the species and the slab's nearest atoms follow.", "cell_ang": [[11.907, 0.0, 0.0], [-5.954, 8.42, 0.0], [0.0, 0.0, 20.0]], "atoms": ["N1 0.00 0.00 0.00", "F2 0.60 -1.07 0.72", "Ru3 0.08 0.00 -2.01", "F 0.56 1.09 0.72", "F -1.30 -0.02 0.64", "Al -1.39 2.11 -2.20", "Al -1.40 -2.11 -2.20", "Al 1.59 -2.10 -2.19", "Al 1.59 2.10 -2.20", "Al -1.38 0.00 -4.26", "Al 1.57 0.00 -4.26", "Ru -2.90 0.00 -2.20", "Ru 3.10 0.00 -2.20", "Ru 0.10 -2.10 -4.27", "Ru 0.10 2.10 -4.27"]}, "run_times": ["the ground state of a slab in VASP, in PBEsol and then RPBE and then r²SCAN (68 atoms): 1,063 s on 16 vCPUs (AMD EPYC).", "a core hole of a slab in VASP, in PBEsol and then RPBE and then r²SCAN, 3 runs (68 atoms): 732 to 1,476 s each on 16 vCPUs (AMD EPYC)."]}